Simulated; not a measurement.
{"formula": "CsYbP2O7", "space_group": "P2_1/c", "property": "orbital make-up of the electronic states", "method": {"name": "r²SCAN, with Löwdin's projections of the states", "program": "our DFT code", "known_error": "In our tests on 61 crystals, our DFT code and VASP agreed within 0.05 eV on a centre and 1 point on a share nine times in ten, but another choice of orbitals often changes a share by 10 to 60% of itself, and typically moves a centre by 0.1 eV, or by 0.3 for an early metal's d and 0.7 for a metal's p."}, "notes": ["Our DFT code projects the states on free atoms' orbitals, made orthogonal by Löwdin's method, and our own script averages over energy, so counts and shares are approximate.", "A shell's centre is the mean energy of the middle 80% of its filled states, over all its element's atoms, and its marks are the means around their 10% and 90% points. Its count includes its share of the bonds, so a formally empty shell has one too.", "What a shell has below the lowest energy that is counted, as in the 2s bands of N, O and F, is left out, so its count can be short.", "Energies are from the valence-band top, and states are counted down to −12 eV, or −17 for Cs 5p. A shell may have gaps between its marks, so its centre is a mean and needn't be a level. Weight in a distant band can pull a mark far out, and the centre too.", "The shares of the highest filled and the lowest empty state are means over any states that are degenerate with them. Those within 0.3 eV can differ, since a flatter band nearby can outweigh that state.", "The rest of the states lies in shells that aren't named, such as most elements' outer s, or in no orbital, as between the atoms. Most metals' empty p shells aren't projected on, so their neighbours' counts and shares take in part of that weight.", "The empty d shell of Cs isn't projected on, so the other atoms' shares take in part of that weight.", "The d shell of Yb is wide enough to take in part of the neighbours' states, so its weight in the filled states can be too high.", "These states are calculated without spin–orbit coupling, which would split Cs 5p and Yb 4f.", "The remaining notes are on the crystal's structure and ground state.", "r²SCAN binds trivalent Yb too weakly, by about 0.6 eV for each Yb atom beyond its usual error, and divalent YbCl₂ by 0.4, in our tests against measurement. It also puts Yb's filled 4f levels too high, which narrows the gap of a compound of divalent Yb or closes it.", "Beside the open 4f shell of trivalent Ce, Eu or Yb, the gap in r²SCAN usually opens at the 4f levels, and was 4 to 8 times too narrow in our tests on five oxides.", "With spin–orbit coupling a gap in r²SCAN is usually too narrow, so it needn't be nearer the real one than the gap without.", "r²SCAN can choose the wrong magnetic order, or give one to a crystal that really has none."], "caution": "The crystal's structure or ground state is in some doubt; see the notes after the results.", "values": {"filled_shells": {"Cs 5p": {"electrons_per_atom": 5.9, "centre_eV": -6.33, "lower_mark_eV": -6.6, "upper_mark_eV": -5.3}, "Yb 5d": {"electrons_per_atom": 1.2, "centre_eV": -3.83, "lower_mark_eV": -6.8, "upper_mark_eV": -1.3}, "Yb 4f": {"electrons_per_atom": 13.0, "centre_eV": -1.23, "lower_mark_eV": -2.3, "upper_mark_eV": -0.2}, "P 3p": {"electrons_per_atom": 1.1, "centre_eV": -5.37, "lower_mark_eV": -8.6, "upper_mark_eV": -2.6}, "O 2p": {"electrons_per_atom": 5.0, "centre_eV": -2.96, "lower_mark_eV": -6.5, "upper_mark_eV": -0.8}}, "shares_within_0.3_eV_of_the_valence_band_top_percent": {"Yb 4f": 84, "O 2p": 15, "the rest": 1}, "shares_within_0.3_eV_of_the_conduction_band_bottom_percent": {"Yb 4f": 93, "O 2p": 5, "the rest": 1}, "shares_of_the_highest_filled_state_percent": {"Yb 4f": 71, "O 2p": 27, "the rest": 1}, "shares_of_the_lowest_empty_state_percent": {"Yb 4f": 96, "O 2p": 3, "the rest": 1}, "other_spins_edge_below_the_valence_band_top_eV": 0.34, "other_spins_edge_above_the_conduction_band_bottom_eV": 4.57, "top_and_bottom_have_opposite_spins": false}, "structure": {"cell": {"a": 7.88, "b": 10.805, "c": 8.756, "beta": 104.29}, "sites": [["Cs", "4e", 0.1976, 0.1908, 0.0512], ["Yb", "4e", 0.2369, 0.5997, 0.2545], ["P", "4e", 0.1314, 0.5961, 0.8235], ["P", "4e", 0.4276, 0.6298, 0.6835], ["O", "4e", -0.0021, 0.4974, 0.2704], ["O", "4e", 0.0863, 0.7267, 0.7607], ["O", "4e", 0.1519, 0.5864, 0.9986], ["O", "4e", 0.3193, 0.5597, 0.7933], ["O", "4e", 0.3295, 0.6046, 0.5148], ["O", "4e", 0.3917, 0.0717, 0.7712], ["O", "4e", 0.4378, 0.734, 0.2281]], "relaxed_in": "r²SCAN", "starting_structure": "a measured one from the Crystallography Open Database"}, "ground_state": {"method": "r²SCAN", "program": "our DFT code", "energy_above_hull_meV_per_atom": 0, "magnetic_order": "ferromagnetic", "kind_of_order_is_decided_in_this_method": false}, "notes_on_the_results": {"notes": ["The highest energy at which Cs 5p holds most of the states is −6.18 eV, with no empty range between that and the next filled states.", "The remaining notes are on the crystal's structure and ground state.", "The magnetic order is undecided, since the lowest states are too close to rank with confidence.", "The ground state's band edges weren't searched for again with spin–orbit coupling, so its gap with that may be too wide."]}, "run_times": {"this_property": ["Our DFT code, r²SCAN single point with density of states (44 atoms, 48 k-points, 280-point k-mesh for the density of states, spin-polarised): 8.1 min on 32 vCPUs (AMD EPYC)."]}}